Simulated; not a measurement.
{"molecule": "Ir(dmae)", "what": "The cross section and rate for the ionisation of (2-dimethylaminoethoxo)iridium by electrons, with its polarisability, in the gas", "formula": "C4H10IrNO", "ligands": {"dmae": "2-dimethylaminoethoxo"}, "about": "Each species is calculated as one molecule in vacuum, in its lowest form found. Molecules are chosen to fill series, and some have never been made.", "series": ["The ions of M(dmae), in the gas", "The ions of IrX, in the gas"], "method": {"structure": "The lowest form found of the neutral, a singlet, from starts that the learned potential OrbMol-v2 proposed. It was relaxed in ωB97X-D3(BJ), in PySCF.", "cross_section": "The binary-encounter-Bethe (BEB) model of Kim and Rudd (Phys. Rev. A 50, 3954), a formula with no fitted constant, on the binding and kinetic energies of Hartree–Fock orbitals from PySCF 2.15.1. Those are in def2-TZVP. The level with the largest share (90%) of the orbital that ωB97X-D3(BJ)'s ion lacks is moved to ωB97M-V's vertical ionisation energy, as is any that lies above that, and the others keep Hartree–Fock's energies, which are often too deep. The rates depend strongly on those levels, so they're rougher than the peak. It's the total over all the ions that a collision gives, but leaves out excitation followed by autoionisation. Orbitals of like energies are listed together. Atoms beyond Ne have that basis uncontracted, and SBKJC core potentials, after Huo and Kim (Chem. Phys. Lett. 319, 576). Ionisation from those cores is left out.", "on_G₀W₀'s_levels": "The same sum, on ωB97X-D3(BJ)'s orbitals in that basis, with their binding energies from PySCF's G₀W₀ (density-fitted, by analytic continuation), and with no level moved. Each estimates a band of the photoelectron spectrum, without spin–orbit coupling, though beyond about 20 eV a real band often breaks up into satellites. Levels that DFT puts deeper than 40 eV only keep DFT's energies, and are marked so. A level's make-up is Löwdin's, in the free atoms' orbitals.", "dipole_and_polarisability": "ωB97M-V without its VV10 term, in PySCF, with all electrons in x2c-TZVPPall and diffuse functions. The polarisability is the electronic part alone, from the dipole in small static fields."}, "checks_against_measurements": ["On 1 measured peak cross section of a transition metal's compound, BEB on Hartree–Fock's levels is off by 0.30 Å² (2.0%), but that is too few to judge. BEB on G₀W₀'s levels is off by 9.7%.", "The rates, and the cross sections away from the peak, aren't checked.", "On 23 measured first photoelectron bands of transition metals' compounds (mostly closed shells), G₀W₀ is off by a mean of 0.25 eV (2.6%) and at most 0.7 eV, which passes the limit of 5% that was set beforehand. Their deeper levels aren't checked.", "On 16 measured polarisabilities (of hydrides, halides, three metallocenes and OsO4), ωB97M-V is off by a mean of 0.31 Å³ (3.6%), which passes the limit of 6% that was set beforehand, as do its trends. It had no case like this one, so this counts as unchecked."], "vertical_ionisation_energy_eV": {"ωB97M-V": 6.19, "PBE0-D3(BJ)": 6.12, "r²SCAN-D4": 6.06, "B2GP-PLYP-D3(BJ)": 6.29, "CCSD(T)": 6.31}, "Hartree–Fock_orbitals_[binding_eV,kinetic_eV,electrons]": [[7.0, 42.3, 2], [7.9, 62.1, 2, "moved to the ionisation energy"], [8.8, 57.9, 2], [9.4, 61.7, 2], [11.4, 51.6, 4], [13.0, 42.8, 2], [14.0, 37.7, 2], [14.2, 41.5, 2], [14.8, 39.0, 4], [15.7, 29.1, 2], [16.1, 33.0, 2], [16.7, 32.6, 2], [17.7, 33.5, 2], [18.6, 29.8, 4], [21.8, 39.4, 2], [23.9, 40.6, 2], [26.7, 36.9, 2], [27.2, 41.2, 2], [34.1, 61.9, 2], [35.0, 53.0, 2], [64.2, 59.9, 6], [111.5, 45.5, 2], [306.6, 436.0, 8], [425.4, 602.0, 2], [557.3, 794.5, 2]], "BEB_cross_section_Å²": {"8 eV": 0.709, "10 eV": 1.89, "12 eV": 3.25, "15 eV": 5.46, "20 eV": 9.74, "30 eV": 16.1, "50 eV": 21.3, "70 eV": 22.5, "100 eV": 21.9, "200 eV": 17.6, "500 eV": 10.4, "1000 eV": 6.35}, "its_peak": {"eV": 74, "Å²": 22.5}, "BEB_rate_coefficient_for_Maxwellian_electrons_m³_per_s": {"kT = 2 eV": {"value": 2.2e-15, "with_the_methods'_highest_and_lowest_ionisation_energies": [2.1e-15, 2.3e-15]}, "kT = 3 eV": {"value": 1e-14, "with_the_methods'_highest_and_lowest_ionisation_energies": [9.8e-15, 1e-14]}, "kT = 5 eV": {"value": 4.4e-14, "with_the_methods'_highest_and_lowest_ionisation_energies": [4.3e-14, 4.4e-14]}, "kT = 10 eV": {"value": 1.8e-13, "with_the_methods'_highest_and_lowest_ionisation_energies": [1.8e-13, 1.8e-13]}}, "on_G₀W₀'s_levels": {"G₀W₀_levels_[binding_eV,kinetic_eV,electrons,make-up]": [[6.2, 46.4, 2, "66% Ir 5d, 24% Ir 6s"], [6.2, 56.2, 2, "71% Ir 5d"], [7.0, 56.6, 2, "97% Ir 5d"], [7.5, 60.5, 2, "85% Ir 5d"], [9.8, 52.4, 2, "53% O 2p, 25% Ir 5d"], [10.3, 55.4, 2, "52% O 2p"], [12.0, 43.8, 2, "41% N 2p, 22% H 1s"], [13.1, 36.6, 2, "49% C 2p, 32% H 1s"], [13.3, 42.4, 2, "42% C 2p, 20% H 1s"], [13.8, 46.2, 2, "39% C 2p, 37% O 2p"], [14.0, 32.6, 2, "54% C 2p, 36% H 1s"], [14.7, 29.6, 2, "58% C 2p, 34% H 1s"], [15.0, 33.5, 2, "56% C 2p, 23% H 1s"], [15.4, 33.1, 2, "51% C 2p, 24% H 1s"], [16.5, 35.0, 2, "46% C 2p, 20% H 1s"], [17.2, 30.5, 4, "48% C 2p, 22% N 2p"], [19.7, 40.7, 2, "27% H 1s, 24% C 2p"], [21.4, 41.7, 2, "30% C 2s, 29% H 1s"], [23.7, 38.0, 2, "47% C 2s, 29% H 1s"], [23.9, 42.8, 2, "45% C 2s"], [29.0, 65.9, 2, "50% O 2s"], [29.9, 49.9, 2, "35% N 2s, 25% C 2s"], [56.5, 60.6, 2, "100% Ir 5p", "DFT's"], [57.7, 60.4, 4, "99% Ir 5p", "DFT's"], [100.4, 46.7, 2, "99% Ir 5s", "DFT's"], [280.7, 435.5, 8, "99% C 1s", "DFT's"], [394.6, 601.5, 2, "100% N 1s", "DFT's"], [521.7, 793.9, 2, "100% O 1s", "DFT's"]], "BEB_cross_section_Å²": {"8 eV": 1.36, "10 eV": 3.23, "12 eV": 5.14, "15 eV": 8.05, "20 eV": 13.2, "30 eV": 20.3, "50 eV": 25.7, "70 eV": 26.6, "100 eV": 25.7, "200 eV": 20.3, "500 eV": 11.9, "1000 eV": 7.2}, "its_peak": {"eV": 70, "Å²": 26.6}, "BEB_rate_coefficient_for_Maxwellian_electrons_m³_per_s": {"kT = 2 eV": 3.6e-15, "kT = 3 eV": 1.6e-14, "kT = 5 eV": 6.2e-14, "kT = 10 eV": 2.3e-13}, "agreement": "Its first level, at 6.18 eV, is 1% below ωB97M-V's vertical ionisation energy without its spin–orbit shift. Its peak is 18% above that on Hartree–Fock's levels, and its rate at kT = 3 eV is 55% above theirs."}, "in_ωB97M-V": {"dipole_moment_D": 4.89, "mean_polarisability_Å³": 16.3}, "atoms_in_ωB97X-D3(BJ)_Å": "Ir 0.000 0.000 0.000; O 1.133 1.400 0.714; C 2.068 1.807 -0.246; C 2.533 0.587 -1.029; N 1.320 -0.154 -1.524; C 0.795 0.500 -2.748; C 1.690 -1.547 -1.850; H 2.939 2.268 0.255; H 1.652 2.569 -0.938; H 3.063 -0.093 -0.348; H 3.187 0.831 -1.885; H 0.517 1.535 -2.520; H -0.100 -0.036 -3.086; H 1.564 0.481 -3.541; H 2.459 -1.560 -2.644; H 0.796 -2.081 -2.201; H 2.070 -2.039 -0.948", "run_times": ["ωB97X-D3(BJ) relaxations of a neutral species, with its vibrations, and its single points in four functionals and with spin–orbit coupling, and its ions at that structure, its Hartree–Fock orbitals and its dipole in small fields, in PySCF (17 atoms): 1,532 s on 8 vCPUs (AMD EPYC).", "ωB97X-D3(BJ) single points of a neutral and its cation, with the neutral's Hartree–Fock orbitals and G0W0 levels, in PySCF (17 atoms): 91 s on 8 vCPUs (AMD EPYC)."]}